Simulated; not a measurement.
{"formula": "Cr5Fe", "space_group": "Cmmm", "property": "electric field gradients and quadrupole couplings", "method": {"name": "r²SCAN", "program": "dft", "known_error": "In our tests on 74 crystals, none a known magnet or with a U, 83 quadrupole couplings lay typically 10% from the measured ones, but small ones can be far off, and in four salts with nearly degenerate d orbitals Fe's Mössbauer splittings were mostly 1.6 to 3 times too large."}, "notes": ["The gradients are for atoms at rest. Vzz is the tensor's principal value of largest size. A coupling is the size of eQVzz/h, for the isotope's tabulated quadrupole moment Q (Stone, IAEA, INDC(NDS)-0833, 2021). A site's number counts its element's sites in the structure's order.", "The gradients are those of the magnetic state, whose order, uneven filling of the orbitals or slight distortion can give a site a gradient or an asymmetry that the structure's symmetry forbids. Where it makes a site's atoms differ, the largest is given. An NQR line leaves out the hyperfine field of that order, which would split it.", "The remaining notes are on the crystal's structure and ground state.", "r²SCAN puts the magnetic metals Cr, Fe and Co too low in energy beside many of their compounds, so one that has been made can seem unstable, most of all where that element is among its competing phases.", "A non-collinear magnetic order, of which none was calculated, may be lower.", "r²SCAN can give a metal moments that are too large, or that the real one lacks, and can choose the wrong order."], "caution": "Some of these results are doubtful; see the notes after them.", "structure": {"cell": {"a": 4.124, "b": 12.355, "c": 2.946}, "sites": [["Cr", "2a", 0, 0, 0], ["Cr", "4i", 0, 0.335, 0], ["Cr", "4j", 0, 0.1643, 0.5], ["Fe", "2c", 0.5, 0, 0.5]], "relaxed_in": "r²SCAN", "starting_structure": "a calculated one from the Alexandria database"}, "values": {"sites": {"Cr1": {"Vzz_1e21_V_per_m2": -0.83, "asymmetry": 0.48, "Vzz_axis": "along a", "isotope": "53Cr", "quadrupole_coupling_size_MHz": 3.02, "highest_NQR_line_MHz": 1.57}, "Cr2": {"Vzz_1e21_V_per_m2": -0.25, "asymmetry": 0.04, "Vzz_axis": "along b", "isotope": "53Cr", "quadrupole_coupling_size_MHz": 0.923, "highest_NQR_line_MHz": 0.462}, "Cr3": {"Vzz_1e21_V_per_m2": 0.21, "asymmetry": 0.04, "Vzz_axis": "along c", "isotope": "53Cr", "quadrupole_coupling_size_MHz": 0.749, "highest_NQR_line_MHz": 0.375}, "Fe": {"Vzz_1e21_V_per_m2": 0.67, "asymmetry": 0.16}}}, "ground_state": {"method": "r²SCAN", "program": "dft", "energy_above_hull_meV_per_atom": 144, "magnetic_order": "ferrimagnetic"}, "notes_on_the_results": {"notes": ["At Cr3, a coarser mesh of k-points changes the gradient by 6%.", "By Löwdin's projections, Cr1's d orbitals hold 5.12 electrons, and dxy + dx²−y² − (dxz + dyz)/2 − dz² is +0.01, with z along the axis of Vzz; Cr2's d orbitals hold 5.10 electrons, and dxy + dx²−y² − (dxz + dyz)/2 − dz² is +0.01, with z along the axis of Vzz; Cr3's d orbitals hold 5.09 electrons, and dxy + dx²−y² − (dxz + dyz)/2 − dz² is 0.00, with z along the axis of Vzz. These counts move charge from anions to cations, so they compare only between sites with like neighbours, and to about 0.03 electron. A positive imbalance makes Vzz more positive, but uneven p orbitals, which aren't counted, often outweigh it.", "At Fe, a coarser mesh of k-points may change the gradient by up to a quarter, or by 0.04 × 10²¹ V/m² where it is small."]}, "run_times": {"this_property": ["r²SCAN single point with electric field gradients, 2 runs (6 atoms, spin-polarised): 54 s (2,496 k-points) and 88 s (5,400 k-points) on 16 vCPUs (Intel Xeon).", "r²SCAN single point (6 atoms, 1,188 k-points, spin-polarised): 1.9 min on 4 vCPUs (Intel Xeon).", "Together these used 46 vCPU-minutes."]}}